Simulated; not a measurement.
{"formula": "Y2MgSe4", "space_group": "Fd-3m", "property": "point defect", "of": {"defect": "Mg on Y's site"}, "method": {"name": "HSE06 supercell at one k-point, with the atoms held where r²SCAN+rVV10 left them after a search in PBEsol, and corrected for its size", "program": "VASP 6.6.1, with our DFT code for the band gap and the permittivities, and pydefect 0.10.1 for the correction", "known_error": "This sort of defect wasn't checked systematically, but donors' levels deeper than 0.1 eV were 0.3 eV from measured ones on average, and anion vacancies' 0.5 eV; it binds localised holes less deeply than our study in r²SCAN, by up to 2 eV in the widest gaps."}, "notes": ["Charges from +3 to −1 were calculated, in a supercell of 56 atoms whose images lie 11.6 Å apart. There, at one mean-value k-point, away from Γ, VASP relaxed 14 defect structures with PBEsol, and then, with r²SCAN+rVV10, the best at each charge that the defect held. A relaxation stops, often at its first step in the second functional, once it is predicted to gain under 4 meV more in the first or 8 meV in the second, and that gain is counted. One that runs out of steps may have up to 50 meV left. The size correction (after Kumagai and Oba) uses a static permittivity of 12.1.", "This Mg has no valence electron left to give once the defect's charge is −1, so at +1 the further holes are on the host's atoms. Only the nearest neighbours are listed, so longer bonds may be left out.", "The remaining notes are on the crystal's structure and ground state.", "The gap in r²SCAN+rVV10 is typically 20 to 30% too narrow, by our tests."], "caution": "Some of these results are doubtful; see the notes after them.", "structure": {"origin_choice": 2, "cell": {"a": 11.588}, "sites": [["Y", "16c", 0, 0, 0], ["Mg", "8b", 0.375, 0.375, 0.375], ["Se", "32e", 0.2459, 0.2459, 0.2459]], "relaxed_in": "r²SCAN+rVV10", "starting_structure": "a calculated one from the Materials Project"}, "values": {"host_band_gap_eV": 2.17, "stable_charges": null, "transition_levels": [{"charges": "+1/-1", "above_valence_band_eV": null, "below_conduction_band_eV": null}]}, "ground_state": {"method": "r²SCAN+rVV10", "program": "our DFT code", "energy_above_hull_meV_per_atom": 7, "magnetic_order": "none"}, "notes_on_the_results": {"notes": ["VASP then ran HSE06 on three of the defect's structures and on the perfect cell, with the atoms held. Those are the states that were stable in r²SCAN or might become so, and the hybrid hasn't tested any other charge. The valence-band top is the perfect cell's highest level, moved by r²SCAN's step from its k-point to the true top, and the gap of 2.2 eV is HSE06's by our DFT code.", "As the Fermi level rises through the gap, the defect's charge seems to go from +1 to −1. (+1/−1) isn't settled: at a charge of 0, the study in r²SCAN, with self-interaction taken out, traps its hole, and the hybrid binds it less than that study does, and by under 0.6 eV if at all, on a structure from that study. Whatever that state's energy, the charges +1 and −1 cross 0.22 eV above the valence-band top and 1.95 eV below the conduction-band bottom, so the acceptor level is at least that deep. The charge of +1 may not be stable at all, since the state at a charge of 0 may lie lower.", "Counting from the valence-band top, the study from r²SCAN+rVV10's energies, in the same gap, has (0/−1) at 0.43 eV. That study's energy at a charge of 0 isn't plain r²SCAN's, whose self-interaction tends to spread a carrier. The trapped hole's energy is taken from its orbital, as calculated in the same structure without that carrier.", "At a charge of −1, it has 6 Se at 2.78 Å, where Y had 6 Se at 2.85 Å. At a charge of +1, it has 6 Se at 2.59 to 3.10 Å, where Y had 6 Se at 2.85 Å, and lies 0.6 Å off the site, and 2 Mg atoms have moved 1.3 to 1.7 Å away from the defect's site, and two Se have formed a bond of 2.45 Å.", "With self-interaction taken out, the study in r²SCAN traps a hole 0.43 eV from the valence-band top, at a charge of 0. Methods can differ by half an eV or more on such a carrier, even on one structure.", "These further numbers aren't settled. A state at a charge of 0 isn't counted, since a carrier is bound less than in r²SCAN with its self-interaction taken out. If it is counted, then by HSE06's own states, at +1, 0 and −1, the metastable (0/−1) lies 0.15 eV above the valence-band top.", "No starting structure put a second hole into the first one's distortion, so a state with two may lie lower than any here, which would deepen its level or add one."]}, "run_times": {"this_property": ["Our DFT code, r²SCAN single point, 2 runs (14 atoms): 11 s (3×3×3 k-mesh) and 12 s (5×5×5 k-mesh) on 4 vCPUs (AMD EPYC).", "Our DFT code, r²SCAN single point with band energies, 3 runs (14 atoms): from 8 s (3×3×3 k-mesh, bands at 2 k-points) to 14 s (3×3×3 k-mesh, bands at 22 k-points) on 4 vCPUs (AMD EPYC), summing to 35 s.", "Our DFT code, HSE06 single point (14 atoms, 3×3×3 k-mesh): 29 s on 16 vCPUs (AMD EPYC).", "Our DFT code, r²SCAN DFPT Γ-point phonons, permittivity and Born charges with their ground state (14 atoms, 4×4×4 k-mesh, further k-points of its own for the field's response): 64 s on 16 vCPUs (AMD EPYC).", "pydefect, finite-size charge corrections, 22 runs: 2 to 3 s each on 4 vCPUs, summing to 47 s.", "Its runs, timed or not, include those on the perfect crystal, and the semilocal search for the defect's structures."]}}